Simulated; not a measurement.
{"formula": "Cu2HfTe2Se", "space_group": "C2/m", "property": "elastic stiffness", "method": {"name": "r²SCAN, from the stresses under strains of about 1% with the atoms relaxed, at 0 K", "program": "dft", "known_error": "In our tests of r²SCAN on semiconductors and insulators without moments, the bulk modulus was typically 6% from the measured one (167 crystals), and the shear modulus 4%, mostly too high (57). The strained cells have tetrahedra with Blöchl's correction."}, "notes": ["The constants are the independent ones, in Voigt's notation, with x along a and y in the plane of a and b.", "The first three moduli are a polycrystal's, as Hill's means of Reuss's and Voigt's bounds, and they give the sound speeds and the Debye temperature. The hydrostatic bulk modulus is a single crystal's, in the limit of zero pressure. The minimum conductivity is Cahill's estimate of what vibrations alone would carry in the same solid fully disordered, at high temperature, and isn't the crystal's.", "An elastically stable crystal can still have unstable vibrations.", "The values leave out spin–orbit coupling.", "The remaining notes are on the crystal's structure and ground state.", "The ground state's two gaps alone don't show whether spin–orbit coupling has inverted the bands.", "r²SCAN puts Cu's and Ag's filled d levels too high, so such a compound's gap is typically 0.6 to 1.1 eV too narrow, and can close."], "values": {"bulk_modulus_GPa": 43.5, "shear_modulus_GPa": 23.9, "young_modulus_GPa": 60.7, "poisson_ratio": 0.27, "elastically_stable": true, "elastic_constants_GPa": {"C11": 90.8, "C12": 27.0, "C13": 23.2, "C22": 98.5, "C23": 27.1, "C33": 64.1, "C44": 21.2, "C55": 19.2, "C66": 25.3, "C15": 13.1, "C25": 4.2, "C35": 2.5, "C46": 0.5}, "density_g_per_cm3": 7.31, "hydrostatic_bulk_modulus_GPa": 41.7, "bulk_modulus_bounds_GPa": [41.7, 45.3], "shear_modulus_bounds_GPa": [23.0, 24.9], "universal_anisotropy_index": 0.5, "bulk_over_shear_modulus": 1.82, "young_moduli_along_x_y_z_GPa": [72.0, 83.4, 53.6], "linear_compressibilities_along_x_y_z_per_TPa": [7.79, 5.38, 10.8], "longitudinal_sound_speed_km_per_s": 3.21, "transverse_sound_speed_km_per_s": 1.81, "mean_sound_speed_km_per_s": 2.01, "debye_temperature_K": 207, "minimum_lattice_thermal_conductivity_W_per_m_K": 0.45}, "structure": {"cell": {"a": 20.429, "b": 4.021, "c": 7.226, "beta": 101.54}, "sites": [["Cu", "4i", 0.0511, 0, 0.1441], ["Cu", "4i", 0.2857, 0, 0.5787], ["Hf", "4i", 0.3557, 0, 0.9602], ["Te", "4i", 0.0741, 0, 0.8012], ["Te", "4i", 0.25, 0, 0.2158], ["Se", "4i", 0.4075, 0, 0.6716]], "relaxed_in": "r²SCAN", "starting_structure": "a calculated one from the Open Quantum Materials Database"}, "ground_state": {"method": "r²SCAN", "program": "dft", "energy_above_hull_meV_per_atom": 32, "magnetic_order": "none"}, "run_times": {"this_property": ["r²SCAN relaxation in a fixed cell for the elastic constants, 9 runs (12 atoms, 1,568 k-points): from 61 s (6 steps) to 4.7 min (8 steps) on 16 vCPUs, summing to 26 min.", "r²SCAN single point for the elastic constants (12 atoms, 1,568 k-points): 2.1 min on 16 vCPUs (Intel Xeon).", "Together these used 7.4 vCPU-hours."]}}